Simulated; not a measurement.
{"formula": "Pd4Ag3Zn", "space_group": "I4/mmm", "property": "plasma frequency and Fermi velocity", "method": {"name": "r²SCAN", "program": "The DFT code and BoltzTraP2 26.3.1", "known_error": "In our tests on 28 metals, its plasma frequencies missed the measured ones by 13% in the median and were mostly too high, most of all in the magnets Fe and FeSn, at 1.7 and 2.6 times the measured."}, "notes": ["BoltzTraP2 interpolated the bands from 2616 irreducible k-points. The sums over the Fermi surface are at 300 K, without spin–orbit coupling. The plasma frequency is Drude's, unscreened. All electrons are taken to have one mean free path λ, which isn't calculated. Correlations that make electrons heavier are left out."], "caution": "The crystal's structure or ground state is in some doubt; see the notes after the results.", "values": {"plasma_frequency_eV": 5.54, "rms_fermi_velocity_1e5_m_per_s": 9.34, "resistivity_times_mean_free_path_1e-16_ohm_m2": 15.5, "lowest_plasma_frequency_eV": 5.36, "highest_plasma_frequency_eV": 5.62, "resistivity_times_mean_free_path_along_best_axis_1e-16_ohm_m2": 15.2, "resistivity_times_mean_free_path_along_worst_axis_1e-16_ohm_m2": 16.2}, "structure": {"cell": {"a": 4.401, "c": 12.884}, "sites": [["Pd", "8g", 0, 0.5, 0.1183], ["Ag", "2a", 0, 0, 0], ["Ag", "4e", 0, 0, 0.2498], ["Zn", "2b", 0, 0, 0.5]], "relaxed_in": "r²SCAN", "starting_structure": "a calculated one from the Alexandria database"}, "ground_state": {"method": "r²SCAN", "program": "dft", "energy_above_hull_meV_per_atom": 35, "magnetic_order": "none"}, "notes_on_the_results": {"notes": ["The plasma frequency is 5.62 eV in the ab plane and 5.36 along c, with a root mean square of 5.54. On their own k-mesh, these sums have 0.21 states per eV and atom at the Fermi level.", "The resistivity times λ is 15.2 × 10⁻¹⁶ Ω m² in the ab plane and 16.2 along c, with a harmonic mean of 15.5.", "The remaining notes are on the crystal's structure and ground state.", "The crystal's relaxation moved far from the starting structure."]}, "run_times": {"this_property": ["r²SCAN single point with band energies, 2 runs (8 atoms, 400 k-points): 19 s (bands at 65 k-points) and 30 s (bands at 161 k-points) on 4 vCPUs (AMD EPYC).", "r²SCAN single point with band energies, 9 runs (8 atoms, 400 k-points): from 13 s (bands at 320 k-points) to 18 s (bands at 872 k-points) on 16 vCPUs (AMD EPYC), summing to 2.3 min.", "BoltzTraP2, band interpolation and Boltzmann transport, 5 runs (8 atoms, 4 bands): from 10 s (65 irreducible k-points) to 55 s (2,616 irreducible k-points) on 4 vCPUs (AMD EPYC), summing to 1.7 min.", "Together these used 47 vCPU-minutes."]}}